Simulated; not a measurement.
{"formula": "Ba2InNbO6", "space_group": "Fm-3m", "property": "point defect", "of": {"defect": "W on Nb's site"}, "method": {"name": "r²SCAN supercell at one k-point, searched from several starting structures in PBEsol, relaxed in VASP, given its energies by single points in our DFT code, corrected for its size, and set against HSE06's band edges", "program": "VASP 6.6.1 for the supercells' structures, with our DFT code for their energies, our DFT code for the band edges and the permittivity, and pydefect 0.10.1 for the correction", "known_error": "Twenty donors' levels were 0.15 eV from measured ones on average, but the seven deeper than 0.1 eV were 0.4 off and the worst 1.4; formation energies were 0.5 eV off for Schottky and Frenkel pairs, nearly all in halides, and a like calculation of neutral oxygen vacancies was 0.8 eV off. All those tests but the oxygen vacancies' had VASP's energies for the supercells, and not our DFT code's. The cells weren't relaxed again in our DFT code, which would usually change the energies only slightly. A capture's relaxation and emission peak are more sensitive to that."}, "notes": ["Where W has a partly filled d or f shell, its levels are less sure, since r²SCAN misplaces such a shell.", "Spin–orbit coupling is left out, though it is strong in the 5d shell of W, so any level or spin that involves that shell is less sure.", "The remaining notes are on the crystal's structure and ground state.", "In a wide-gap oxide of Ti, V, Nb, Ta, Mo or W, the gap in r²SCAN is typically 0 to 15% below the measured edge of absorption, by our tests."], "caution": "Some of these results are doubtful; see the notes after them.", "values": {"host_band_gap_eV": 5.12, "stable_charges": [1, 0, -1], "transition_levels": [{"charges": "+1/0", "above_valence_band_eV": 4.14, "below_conduction_band_eV": 0.98}, {"charges": "0/-1", "above_valence_band_eV": 4.59, "below_conduction_band_eV": 0.53}], "formation_energy_with_fermi_level_at_valence_band_top_eV": {"+1": -3.4, "0": 0.74, "-1": 5.33}, "formation_energy_with_fermi_level_in_mid_gap_eV": -0.84, "growth_for_these_energies": {"favours_the_defect": "most", "chemical_potentials_from_elements_at_0_K_eV": {"W": -1.62, "Nb": -3.97}, "in_equilibrium_with": ["elemental In", "solid Ba₃W₂O₉ from the Materials Project", "solid Ba₃In₂WO₉ from the Materials Project"]}, "unpaired_electrons": {"+1": 0, "0": 1, "-1": 2}, "capture_of_a_carrier": {"charge_before": 0, "captures": "hole", "zero_phonon_line_eV": 4.14, "relaxation_energy_eV": null, "mean_phonon_energy_meV": null, "huang_rhys_factor": null, "classical_barrier_to_nonradiative_capture_eV": null, "emission_peak_if_radiative_eV": null, "emission_width_at_300_K_eV": null}}, "structure": {"cell": {"a": 8.307}, "sites": [["Ba", "8c", 0.25, 0.25, 0.25], ["In", "4a", 0, 0, 0], ["Nb", "4b", 0.5, 0.5, 0.5], ["O", "24e", 0.2603, 0, 0]], "relaxed_in": "r²SCAN", "starting_structure": "a calculated one from the Materials Project"}, "ground_state": {"method": "r²SCAN", "program": "our DFT code", "energy_above_hull_meV_per_atom": 0, "magnetic_order": "none"}, "notes_on_the_results": {"notes": ["Charges from +1 to −3 were calculated, in a supercell of 60 atoms whose images lie 10.2 Å apart. There, at one mean-value k-point, away from Γ, VASP relaxed 20 defect structures with PBEsol, and then, with r²SCAN, the best at each charge that the defect held. A relaxation stops, often at its first step in the second functional, once it is predicted to gain under 4 meV more in the first or 8 meV in the second, and that gain is counted. One that runs out of steps may have up to 50 meV left. The size correction (after Kumagai and Oba) uses a static permittivity of 29.", "Aligned by the mean electrostatic potential, HSE06's valence-band top lies 0.76 eV below r²SCAN's, and its conduction-band bottom 0.37 eV above r²SCAN's, whose gap is 4.00 eV with the supercell's settings. Unless it is said below, a deep level stays put while those edges move, so its depth changes by that edge's shift.", "The formation energies and levels are from single points in our DFT code with r²SCAN, at the same k-point, on the structures that VASP relaxed: the perfect cell's and the defect's at charges of +1, 0, −1 and −3. The elements' energies are our DFT code's too, as the chemical potentials are. The structures, the spins, the orbitals that decide which states count and the relaxation that follows a capture are VASP's. So are r²SCAN's own gap and band edges above, and the energy by which the perfect crystal traps a carrier, which therefore compares only roughly with the energies here. Any other structure's energy is VASP's, plus the two codes' difference at the nearest of those charges.", "At a charge of +1, it has 6 O at 1.93 Å, where Nb had 6 O at 1.99 Å. At a charge of 0, with one unpaired electron and 79% of the atoms' spin on one W, it has 6 O at 1.94 to 2.00 Å, where Nb had 6 O at 1.99 Å. At a charge of −1, with two unpaired electrons and 82% of the atoms' spin on one W, it has 6 O at 2.02 Å, where Nb had 6 O at 1.99 Å.", "At a charge of 0 the defect can capture a hole from the valence-band top, which frees 4.14 eV. The energy that the atoms then give to phonons is too sensitive to the small forces that were left on the initial structure, so it isn't given, and nor is what follows from it. Any error in HSE06's gap passes into these energies. Transitions within W's own d or f shells weren't calculated. The hole is taken from its band's edge, though by this method it first traps itself in this crystal, by 0.41 eV, which would lower the zero-phonon line by as much.", "These further numbers aren't settled. A state at a charge of −2 isn't counted, since some of the charge is in a band. If it is counted, then by r²SCAN's own states, at +1, 0, −1, −2 and −3, (−1/−2) lies 0.01 eV below the conduction-band bottom. A carrier in a wide orbital is counted from its band edge there, and moves with it from r²SCAN to HSE06. The energy of so spread an electron depends on the cell. At its one k-point, the perfect crystal's lowest empty level lies 0.05 eV above the conduction-band bottom.", "With the Fermi level at the valence-band top, the formation energy is 17.09 eV at a charge of −3. By these runs that charge is never stable, and in a larger cell the defect may not keep it.", "O₂ is taken as no richer than at 1000 K and 1 bar, and all else is at 0 K. With the Fermi level less than 3.40 eV above the valence-band top its energy is below zero, so it would form until it had pushed the Fermi level back.", "By this method, the last electron at a charge of −1 is bound hardly more deeply, if at all, than one that traps itself in the perfect crystal, which gains 0.55 eV with its self-interaction avoided. So it may belong or pass to the host, and that charge may not be stable. Each charge's spin was chosen at a k-point that splits degenerate levels, and in PBEsol unless another came close there, so a higher one may be the true one. Only the nearest neighbours are listed, so longer bonds may be left out. In such a compound of Nb, HSE06's gap may be too wide as well as too narrow, and the levels' depths err with it. The edges' error also passes into the formation energies of charged states, and of those with a shallow or localised carrier."]}, "run_times": {"this_property": ["Our DFT code, r²SCAN single point, 6 runs: from 7 s (10 atoms, 4×4×4 k-mesh) to 72 s (60 atoms, 1 k-point, spin-polarised, charged cell) on 4 vCPUs, summing to 4.0 min.", "Our DFT code, HSE06 single point (10 atoms, 4×4×4 k-mesh): 28 s on 16 vCPUs (AMD EPYC).", "Our DFT code, r²SCAN single point with band energies (10 atoms, 5×5×5 k-mesh, bands at 4 k-points): 13 s on 4 vCPUs (AMD EPYC).", "Our DFT code, r²SCAN DFPT Γ-point phonons, permittivity and Born charges with their ground state (10 atoms, 4×4×4 k-mesh, further k-points of its own for the field's response): 39 s on 4 vCPUs (AMD EPYC).", "pydefect, finite-size charge corrections, 25 runs: 1 to 3 s each on 4 vCPUs, summing to 51 s.", "Its runs, timed or not, include those on the perfect crystal, and any on an element, but not those behind its hull of competing phases."]}}